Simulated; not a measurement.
{"material": "amorphous SiO₂/largely crystalline HfO₂ with an oxide layer of 75% Ga and 25% Nd", "family": "dipole layers between amorphous silica and largely crystalline hafnia", "design": {"dopant": "Ga", "codopant": "Nd", "share": 25}, "added_cations_1e14_per_cm2": {"Ga": 5.44, "Nd": 1.81}, "method": "Learned potentials made this structure. NEP89 quenched the two films, and PET-MAD relaxed them, and then, with every mass set to 25 u, melted the middle of the stack at 5000 K, held it at 3200 K for 4.5 ps, cooled it to 1400 K in 9 ps and then to 100 K, and relaxed it. r²SCAN in our DFT code at 500 eV (PAW, Γ point, dipole correction) then relaxed it for up to 12 steps, towards 0.12 eV/Å. Atoms tagged 0 stayed where the potentials put them, and those tagged 2 moved as one body. The undoped stacks' and crystalline oxides' values were calculated beforehand in our DFT code, with the same PAW files. A threshold shift is the vacuum step of a blank, which is the same stack with a layer of HfO₂, less this stack's. The learned potential is poor for open 4f shells, so it melted La in place of Nd, and only the DFT relaxation tells the two apart. There Nd is trivalent, with its 4f electrons held in the core, so their levels are left out of the gap.", "check_against_measurements": "This method missed its check: for six elements, differences between mean shifts were 0.32 V off, where 0.25 was allowed and predicting no change gives 0.44. That supports a large change's direction, and not its size. The other quantities are unchecked. No measured shift was compared for Ga. No measured shift was compared for Nd.", "limits": "There is no silicon channel, gate metal or fixed charge, and the layer was put at the interface by hand. The potentials have no explicit long-range electrostatics. PET-MAD's energies favour large dipoles more than r²SCAN's do, so it probably exaggerates differences between layers. The slab's free faces can set its gap. The melt's height is fixed by an assumed volume for each oxide, which the added thickness mostly repeats.", "note": "This is one small glass. Its step scatters from glass to glass by 0.6 to 1.2 V, depending on the layer, so only the mean of many is a prediction. A state's shares are as our DFT code divides it among the atoms, and another division would give other shares.", "caution": "Some of these results are doubtful; see the notes after them.", "zero_of_the_shifts": "The blank only adds HfO₂ to HfO₂, which should shift nothing, yet its vacuum step lies 0.26 ± 0.05 V from that of the stack with no layer, for an unknown cause. So the zero of these shifts is unsure by about that much, and those from the blank were mostly more negative than the measured ones. This layer's mean shift is negative from the blank and positive from the stack with no layer, so the calculation doesn't show which way it moves a threshold.", "threshold_shift_of_all_cells_V": {"mean": -0.177, "standard_error": 0.075, "cells": 128, "mean_from_the_stack_with_no_layer": 0.088}, "r2SCAN": {"vacuum_step_hafnia_less_silica_eV": -0.929, "slab_gap_eV": 4.109, "highest_filled_state_shares": {"O": 0.94, "Si": 0.0, "Hf": 0.01, "Nd": 0.03, "Ga": 0.02}, "lowest_empty_state_shares": {"O": 0.44, "Si": 0.01, "Hf": 0.51, "Nd": 0.01, "Ga": 0.04}, "threshold_shift_V": -0.46, "largest_force_left_eV_per_angstrom": 0.151, "dopants": {"Ga": {"effective_coordination_number": 4.07, "oxygen_bond_angstrom": 1.865, "share_of_its_oxygens_on_Si": 0.23, "share_of_its_oxygens_on_Hf": 0.68}, "Nd": {"effective_coordination_number": 4.44, "oxygen_bond_angstrom": 2.346, "share_of_its_oxygens_on_Si": 0.45, "share_of_its_oxygens_on_Hf": 0.55}}, "Si_O_Si_bridges": 43, "oxygens_on_one_Si": 10, "O_O_bonds": 0}, "structure_from_the_learned_potentials": {"cell_angstrom": [10.5, 10.5, 29.0], "elements": "O O O Si O O Si Si O O O O O O Si O O Si Si O O O Si O O Si Si Si Si O O O Si Si O O O O O O O O O Si O Si O O O O O O Si Si Si O Si O Si O Si O O Si O Si Si O O O O O O O Hf O O O Hf O O O Hf O O O O Hf Hf Hf O Hf Hf Hf O Hf Hf O Hf O Hf Hf O O O Hf Hf O O O O O Hf O O O Hf O O O Hf Hf O Hf O Hf Hf O O O O O O O O O Hf O O O O O O O O Nd O Ga O Nd Ga O O O Ga Ga Ga O O Ga O O O O", "tags": "00101011101100111000011000001111010101111000110011001100011111110000110021212221121112122211212111211121221221111212221222212111111222112222121211111111111111111111", "positions_angstrom": [[1.993, 1.491, 9.003], [4.124, 2.274, 7.606], [2.603, 8.656, 12.575], [9.264, 4.665, 6.082], [8.944, 8.778, 10.119], [5.684, 2.677, 5.574], [5.1, 9.154, 9.408], [6.9, 5.926, 12.146], [9.268, 2.45, 12.424], [8.797, 4.752, 7.636], [5.798, 10.151, 10.491], [0.653, 5.761, 9.849], [2.145, 7.383, 8.066], [10.11, 0.345, 8.758], [6.511, 6.354, 9.852], [0.107, 10.266, 13.243], [3.326, 3.282, 10.05], [0.971, 0.713, 7.995], [4.201, 2.12, 6.0], [4.209, 0.537, 5.638], [8.827, 8.846, 6.091], [1.855, 1.681, 11.939], [8.781, 10.146, 9.34], [0.707, 1.694, 6.713], [6.186, 9.282, 6.071], [2.077, 8.446, 6.833], [9.853, 7.606, 6.401], [4.667, 9.713, 6.459], [2.701, 3.001, 11.551], [2.806, 7.18, 14.817], [8.367, 3.278, 10.049], [6.702, 5.022, 8.934], [0.854, 7.152, 9.031], [8.251, 2.131, 11.208], [7.365, 2.613, 7.705], [6.0, 7.763, 9.163], [4.688, 10.034, 8.047], [4.903, 8.443, 13.886], [2.686, 6.433, 11.294], [1.144, 8.225, 10.321], [2.866, 9.838, 14.858], [10.065, 7.369, 8.027], [2.804, 2.816, 5.427], [7.881, 3.848, 8.623], [3.972, 3.179, 12.546], [4.491, 2.081, 13.627], [1.689, 9.894, 7.438], [1.978, 3.761, 7.704], [0.236, 6.219, 12.495], [7.872, 6.39, 10.86], [3.549, 8.567, 6.158], [7.71, 10.076, 8.094], [3.294, 8.508, 14.074], [1.272, 5.626, 11.37], [2.926, 2.761, 8.573], [8.186, 3.61, 5.408], [1.425, 3.113, 6.319], [3.741, 8.664, 10.137], [6.485, 8.541, 13.873], [4.703, 0.669, 12.783], [6.053, 0.346, 11.942], [6.748, 1.818, 11.78], [7.143, 7.166, 13.208], [2.627, 8.044, 11.091], [9.304, 6.249, 5.665], [7.235, 2.443, 6.083], [7.643, 9.903, 6.484], [7.726, 0.898, 5.792], [8.512, 0.685, 10.558], [1.567, 4.137, 11.83], [0.268, 4.088, 5.748], [0.856, 7.983, 5.85], [8.25, 4.897, 23.539], [4.418, 6.792, 17.967], [1.706, 3.144, 23.163], [3.166, 2.181, 17.508], [8.248, 1.398, 23.535], [0.235, 10.145, 21.778], [9.621, 8.394, 22.064], [1.313, 4.966, 15.332], [9.521, 8.392, 19.83], [0.233, 3.146, 21.776], [2.205, 3.131, 16.026], [1.716, 7.113, 17.761], [9.513, 4.88, 19.918], [2.958, 10.152, 21.58], [4.02, 8.224, 19.978], [1.707, 10.145, 23.165], [1.707, 6.644, 23.159], [6.958, 6.644, 23.167], [5.487, 3.166, 18.455], [0.205, 8.753, 17.96], [4.373, 8.397, 22.061], [8.288, 6.906, 15.907], [3.001, 8.397, 23.531], [8.045, 10.145, 19.534], [8.224, 6.64, 19.271], [7.233, 8.537, 15.282], [6.954, 3.144, 23.164], [1.585, 9.473, 19.075], [7.459, 2.961, 19.511], [0.126, 3.241, 19.237], [0.558, 1.396, 23.591], [9.887, 7.53, 14.742], [3.001, 4.894, 23.529], [9.621, 1.395, 22.064], [9.699, 1.425, 16.68], [5.81, 8.399, 23.592], [5.483, 3.144, 21.773], [1.758, 4.523, 19.236], [6.78, 1.084, 19.149], [0.714, 1.803, 14.84], [3.343, 3.105, 19.325], [2.96, 6.646, 21.575], [9.429, 7.125, 17.566], [5.485, 6.647, 21.777], [4.368, 1.394, 22.064], [0.56, 4.898, 23.589], [7.036, 6.608, 17.524], [8.209, 10.145, 21.58], [6.956, 10.145, 23.163], [9.619, 4.895, 22.064], [8.251, 8.395, 23.537], [7.45, 3.615, 14.656], [0.56, 8.392, 23.59], [2.929, 6.518, 19.394], [5.59, 5.11, 17.747], [5.092, 9.741, 17.464], [8.335, 1.986, 15.451], [6.953, 4.986, 19.383], [8.771, 2.895, 18.043], [8.208, 6.645, 21.581], [0.235, 6.644, 21.77], [5.809, 4.895, 23.588], [6.945, 8.39, 19.426], [1.567, 1.894, 19.694], [4.372, 4.895, 22.059], [5.807, 1.394, 23.59], [2.954, 3.141, 21.576], [3.0, 1.397, 23.539], [3.474, 4.697, 16.777], [8.205, 3.149, 21.579], [0.596, 2.773, 17.265], [5.487, 10.146, 21.771], [3.433, 2.062, 14.854], [5.278, 1.266, 16.925], [5.562, 6.056, 11.193], [2.464, 6.202, 16.292], [6.425, 4.556, 16.018], [9.532, 8.425, 12.234], [0.313, 1.615, 12.926], [0.39, 10.097, 16.38], [9.316, 1.54, 20.037], [7.141, 4.548, 12.872], [0.04, 5.839, 14.35], [2.468, 0.28, 19.856], [1.173, 10.391, 14.775], [9.098, 10.291, 17.875], [8.898, 5.129, 15.003], [5.258, 8.386, 18.586], [4.187, 4.97, 19.875], [6.952, 9.754, 12.84], [5.873, 2.349, 14.405], [4.064, 1.277, 19.968]]}, "structure_after_r2SCAN": {"cell_angstrom": [10.5, 10.5, 29.0], "elements": "O O O Si O O Si Si O O O O O O Si O O Si Si O O O Si O O Si Si Si Si O O O Si Si O O O O O O O O O Si O Si O O O O O O Si Si Si O Si O Si O Si O O Si O Si Si O O O O O O O Hf O O O Hf O O O Hf O O O O Hf Hf Hf O Hf Hf Hf O Hf Hf O Hf O Hf Hf O O O Hf Hf O O O O O Hf O O O Hf O O O Hf Hf O Hf O Hf Hf O O O O O O O O O Hf O O O O O O O O Nd O Ga O Nd Ga O O O Ga Ga Ga O O Ga O O O O", "tags": "00101011101100111000011000001111010101111000110011001100011111110000110021212221121112122211212111211121221221111212221222212111111222112222121211111111111111111111", "positions_angstrom": [[1.993, 1.491, 9.003], [4.124, 2.274, 7.606], [2.498, 8.83, 12.458], [9.264, 4.665, 6.082], [8.917, 8.796, 10.12], [5.684, 2.677, 5.574], [5.105, 9.183, 9.402], [6.839, 5.93, 12.061], [9.376, 2.526, 12.262], [8.797, 4.752, 7.636], [5.757, 10.232, 10.464], [0.702, 5.756, 9.834], [2.145, 7.383, 8.066], [10.11, 0.345, 8.758], [6.494, 6.369, 9.788], [0.134, 10.314, 13.042], [3.359, 3.356, 9.998], [0.971, 0.713, 7.995], [4.201, 2.12, 6.0], [4.209, 0.537, 5.638], [8.827, 8.846, 6.091], [1.966, 1.739, 11.834], [8.775, 10.15, 9.333], [0.707, 1.694, 6.713], [6.186, 9.282, 6.071], [2.077, 8.446, 6.833], [9.853, 7.606, 6.401], [4.667, 9.713, 6.459], [2.77, 3.092, 11.502], [2.725, 7.265, 14.578], [8.369, 3.331, 10.039], [6.693, 5.036, 8.875], [0.854, 7.152, 9.031], [8.272, 2.165, 11.165], [7.365, 2.613, 7.705], [6.004, 7.8, 9.133], [4.688, 10.034, 8.047], [4.822, 8.513, 13.589], [2.685, 6.527, 11.298], [1.108, 8.263, 10.268], [2.852, 9.917, 14.757], [10.065, 7.369, 8.027], [2.804, 2.816, 5.427], [7.881, 3.848, 8.623], [4.072, 3.277, 12.452], [4.477, 2.192, 13.585], [1.689, 9.894, 7.438], [1.978, 3.761, 7.704], [0.216, 6.312, 12.416], [7.834, 6.411, 10.815], [3.549, 8.567, 6.158], [7.71, 10.076, 8.094], [3.242, 8.614, 13.915], [1.295, 5.684, 11.368], [2.926, 2.761, 8.573], [8.186, 3.61, 5.408], [1.425, 3.113, 6.319], [3.738, 8.687, 10.095], [6.398, 8.576, 13.718], [4.79, 0.762, 12.822], [6.086, 0.404, 11.908], [6.801, 1.871, 11.816], [7.013, 7.121, 13.181], [2.589, 8.122, 11.031], [9.304, 6.249, 5.665], [7.235, 2.443, 6.083], [7.643, 9.903, 6.484], [7.726, 0.898, 5.792], [8.446, 0.728, 10.488], [1.635, 4.208, 11.846], [0.268, 4.088, 5.748], [0.856, 7.983, 5.85], [7.966, 5.169, 23.139], [3.96, 6.973, 17.442], [1.422, 3.416, 22.763], [2.848, 2.275, 17.242], [7.964, 1.669, 23.135], [-0.049, 10.417, 21.378], [9.337, 8.666, 21.664], [1.252, 5.115, 15.139], [9.268, 8.627, 19.47], [-0.051, 3.418, 21.376], [1.99, 3.245, 15.737], [1.368, 7.263, 17.42], [9.223, 5.11, 19.545], [2.674, 10.424, 21.18], [3.856, 8.406, 19.534], [1.423, 10.417, 22.765], [1.423, 6.915, 22.759], [6.674, 6.916, 22.767], [5.244, 3.407, 18.086], [-0.069, 8.849, 17.641], [4.089, 8.669, 21.662], [7.906, 6.864, 15.695], [2.717, 8.669, 23.131], [7.771, 10.39, 19.14], [7.885, 6.91, 18.996], [7.051, 8.612, 15.157], [6.67, 3.416, 22.764], [1.33, 9.611, 18.744], [7.21, 3.194, 19.091], [-0.161, 3.495, 18.841], [0.274, 1.668, 23.191], [9.575, 7.585, 14.55], [2.717, 5.166, 23.13], [9.337, 1.667, 21.664], [9.551, 1.513, 16.333], [5.526, 8.67, 23.192], [5.199, 3.416, 21.374], [1.478, 4.749, 18.839], [6.511, 1.311, 18.701], [0.661, 1.866, 14.613], [3.052, 3.38, 18.952], [2.676, 6.918, 21.176], [9.056, 7.196, 17.303], [5.201, 6.918, 21.377], [4.084, 1.666, 21.664], [0.276, 5.17, 23.189], [6.52, 7.059, 17.356], [7.925, 10.417, 21.18], [6.672, 10.417, 22.764], [9.335, 5.167, 21.664], [7.967, 8.667, 23.137], [7.409, 3.747, 14.541], [0.276, 8.664, 23.19], [2.627, 6.829, 19.042], [5.286, 5.344, 17.431], [4.941, 9.825, 16.999], [8.297, 2.023, 15.002], [6.691, 5.214, 19.003], [8.473, 3.14, 17.586], [7.924, 6.917, 21.181], [-0.049, 6.916, 21.37], [5.525, 5.167, 23.188], [6.686, 8.683, 19.21], [1.258, 2.126, 19.351], [4.088, 5.167, 21.66], [5.523, 1.666, 23.19], [2.67, 3.412, 21.176], [2.716, 1.668, 23.139], [3.361, 4.727, 16.53], [7.921, 3.42, 21.18], [0.34, 2.954, 16.916], [5.203, 10.418, 21.371], [3.284, 2.127, 14.656], [4.943, 1.426, 16.771], [5.514, 6.049, 11.098], [2.434, 6.35, 16.104], [6.495, 5.099, 15.762], [9.578, 8.465, 12.215], [0.374, 1.647, 12.712], [0.24, 10.198, 16.105], [9.009, 1.816, 19.622], [7.109, 4.523, 12.731], [-0.082, 5.967, 14.263], [2.166, 0.519, 19.439], [1.174, 10.479, 14.597], [8.862, 10.438, 17.499], [8.876, 5.123, 14.85], [5.13, 8.474, 18.1], [3.922, 5.269, 19.464], [6.981, 9.749, 12.716], [5.718, 2.579, 14.543], [3.78, 1.525, 19.563]]}, "notes_on_the_results": {"known_limit": "Where our DFT code holds a lanthanide's 4f shell in the core, it uses pslibrary's PAW files with an added f projector. That projector was set by agreement with VASP, so a repeat in VASP isn't wholly independent. "}, "run_times": ["melt and quench of 2 cells with the learned potential PET-MAD, 64 runs (164 atoms): 2,640 to 5,559 s each on 4 vCPUs (AMD EPYC, Intel Xeon).", "r²SCAN relaxation in our DFT code, 128 runs (164 atoms): 117 to 1,167 s each on 16 vCPUs (AMD EPYC, Intel Xeon).", "HSE06 single point in our DFT code, 4 runs (164 atoms): 481 to 775 s each on 16 vCPUs (AMD EPYC, Intel Xeon)."]}